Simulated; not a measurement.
{"formula": "KLiSbCl6", "space_group": "P-31c", "property": "a calculation that gave no result", "of": {"calculation": "magnetocrystalline anisotropy", "settings": {"functional": "r2SCAN", "self-consistent": false}}, "method": {"name": "magnetocrystalline anisotropy, for the crystal as relaxed in r²SCAN+rVV10", "program": "dft"}, "notes": ["The remaining notes are on the crystal's structure and ground state.", "r²SCAN+rVV10 can choose the wrong magnetic order, or give one to a crystal that really has none."], "caution": "The crystal's structure or ground state is in some doubt; see the notes after the results.", "structure": {"cell": {"a": 6.558, "c": 13.415}, "sites": [["K", "2b", 0, 0, 0], ["Li", "2c", "1/3", "2/3", 0.25], ["Sb", "2d", "2/3", "1/3", 0.25], ["Cl", "12i", 0.0029, 0.3707, 0.6416]], "relaxed_in": "r²SCAN+rVV10", "starting_structure": "a calculated one from the Alexandria database"}, "ground_state": {"method": "r²SCAN+rVV10", "program": "dft", "energy_above_hull_meV_per_atom": 65, "magnetic_order": "ferromagnetic", "kind_of_order_is_decided_in_this_method": false}, "notes_on_the_results": {"notes": ["The anisotropy is not settled, since the spins' response to spin–orbit coupling could not be solved in second variation. Self-consistent runs, which don't need that response, weren't made.", "The remaining notes are on the crystal's structure and ground state.", "The magnetic order is undecided, since the lowest states are too close to rank with confidence.", "The gap depends on the order: in r²SCAN+rVV10 and on the same k-points, another state, with opposed spins and no net moment, has a gap that is 0.09 eV wider.", "In r²SCAN+rVV10, a gap as narrow as this crystal's is often half the real one, or less.", "By the formula's charges, its Sb has a partly filled s shell, so in the real crystal those ions may split into two valences, and have no moments. In our tests the lowest forms of BaBiO₃, SrBiO₃ and BiO₂ had two Bi sites and no moments."]}, "run_times": {"this_calculation": ["r²SCAN single point with force-theorem magnetic anisotropy, stopped by an error (18 atoms, 32 k-points, spin-polarised): 18 s on 16 vCPUs (AMD EPYC).", "r²SCAN single point (18 atoms, 32 k-points, spin-polarised): 30 s on 4 vCPUs (Intel Xeon).", "pymatgen, Ewald sums of magnetic dipoles: 1 s on 4 vCPUs (AMD EPYC).", "Together these used 6.9 vCPU-minutes."]}}